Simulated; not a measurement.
{"film": "Ir", "face": "Ir(111)", "precursor": "Ir(C2H4)2(acac)", "co_reactants": ["H2O"], "abbreviations": {"Hacac": "acetylacetone (enol), C5H8O2", "acac": "acetylacetonate, C5H7O2"}, "about": "A calculated cycle of thermal atomic layer deposition (ALD), in growth on one face of the film itself, so it says nothing of nucleation on another material. Its values are calculated, and use a measurement only where they say so. The precursor and the process may never have been tried, and volatility wasn't calculated. * marks an adsorbed species, (g) a gas and (s) a solid. Formulas show which atoms are joined, and no multiple bonds.", "caveat": "In rev-vdW-DF2's tests of this slab with Cl, CO and an adatom, a finer k-mesh than the energies' moved an energy of adsorption by up to 0.02 eV (1.0%), a wider cell (where the site was the same) by 0.05 eV (2.3%), and more held layers by 0.06 eV (2.9%), where the percentages are of those energies' mean size.", "series": ["Thermal ALD on Ir(111) with H2O, in which the metal's precursor changes", "Thermal ALD on Ir(111) from Ir(C2H4)2(acac), in which the co-reactant changes", "Thermal ALD from Ir(C2H4)2(acac) and H2O, in which the film or its face changes"], "conditions": "Ir(C2H4)2(acac) at 10 Pa for 2 s, then H2O at 100 Pa for 10 s, each followed by 5 s in vacuum.", "method": {"slab": "The slab was cut from the crystal at rev-vdW-DF2's lattice (a = 3.859 Å), and is 11.1 Å thick, with its lowest 67% of atoms held.", "dft": "Plane-wave PAW DFT in our DFT code. Each adsorbed fragment and each step was calculated alone on a slab about 11 to 14 Å wide. Learned potentials proposed poses and paths, and rev-vdW-DF2 gave the structures and the adsorbates' harmonic vibrations. r²SCAN+rVV10, optB88-vdW and RPBE are single points on those. optB88-vdW is close kin to rev-vdW-DF2, so their agreement shows little. RPBE has no dispersion, and can leave a molecule unbound on those structures, which acts as a false barrier to its landing, so its kinetics means little for bulky precursors.", "network": "The steps were listed by rule: the loss of each ligand, the scissions of small fragments, chosen transfers of H and of ligands, and the ways to volatile products. A step outside that list may be faster. A metal complex or silane that any of our cycles doses is taken only in the pose in which it lands, even where a step makes it on the face. Some have a form that is lower by 0.2 to about 2 eV, so such a step can be far too slow. A larger ligand breaks down only by the one or two routes that a rough search with the learned potential PET-MAD found easiest, and takes H in one order. That choice matters: for one Ru precursor, adding other cycles' carbon fragments cut the growth 7 to 600 times, and the precursor's own deposition thousands of times.", "rates": "Harmonic transition-state theory, on the adsorbates' own modes less a saddle's lowest, with those under 50 cm⁻¹ raised to that, and ideal gases with their full entropy. There's no tunnelling, and equivalent paths count once. Diffusion and a molecule's landing in its adsorbed state are assumed to have no barrier. An atom joins or leaves a solid, with no barrier, as a bare adatom. On a flat face a lone one usually lies well above the solid, so the last ligand may leave more easily at a real step or island. A metal atom can also do so with one of the face's O, as at a kink, and in a further run with one halogen. Either can give etching, which may or may not be real. Where DFT's layers of a compound film's own elements, or of Al or Zn, gather into islands, atoms also pass straight between those and the solids, which can speed etching as well as growth, though a step's values are a lone adatom's. Other atoms first have to leave theirs.", "simulation": "Our own mean-field rate equations, with 15 sites a nm² and nothing fitted to measurements, ran from the clean face for up to 100 cycles. Residues can go on building up for thousands, so even a growth that isn't marked as still changing may later fall, or stop. By-products never return, one with a metal, Si or B but no C or H leaves no faster than its vapour pressure in that functional allows (where it isn't also a reactant, and the calculated solids and 100 Pa of O2 can make it up; RPBE's is often many powers of ten above the others', and can give false etching), and the face keeps its structure. In a cycle, residues stay on top and block the face, and a solid that their chemical potentials favour is only noted. The precursor was also run by itself, on the steps that all its cycles on this face share, and once more with its metal's carbides, nitrides, oxides and phosphides free to grow and one atomic layer of the film within reach. Any carbon of its own can also become graphite, with no barrier, in a third such run, and in no other. In those three its own O, and its N except on a nitride, are crowded as its other fragments are. No other solid has a surface of its own, so the model can miss the growth of an oxide that ends a real window. The cycles ended sooner only where they repeated exactly, or were very slow to integrate. Any others are marked as still changing if their deposit varied by over 5% plus 0.005 atoms a nm² in the last 30, unless they swing. A swing's mean can depend on the time steps. Bare foreign adatoms that are under 1e-20 a site name no solid, unless the face also holds islands of them, or bare carbon chains.", "crowding": "A fragment's binding weakens as in DFT's layers of it, or of one with the same two or more atoms other than H, and steeply beyond the densest, which a small cell can make too sharp for a large ligand. Any other, and NH3, is raised by the layer's spreading pressure times its van der Waals footprint, and if it's volatile by at most its binding. Any attraction in DFT's layers is left out, unless single atoms gather into islands. A gas with a calculated vapour pressure counts as volatile above 1e-4 Pa, a sharp switch that can itself start or stop the growth. Only this cycle's own layers lend their curves, so another cycle on this face may crowd the same fragment differently. A molecule that may lie on top of the layer takes almost no room, so one that evaporates slowly can pile up past a layer. A metal complex's saddle is raised as its reactants are, and any other by the mean of its two sides. There are no hydrogen bonds between unlike species, so NH3 and H2O are hindered too much. In 5678 of our rev-vdW-DF2 calculations of a fragment or a saddle in a layer of another, made after this rule was chosen, the mean rise was 0.52 eV, and 0.80 eV by this rule, whose mean error was 0.50 eV (77% of the rises' mean size). 40% of those layers were of O, CO, Cl or F, and 75% on pure metals. A full layer can jam, since a step's products need their whole size in it, which can give a false lack of growth. Growth can be very sensitive to those sizes: making one residue 7% smaller cut one cycle's a hundredfold, and giving fragments that differ only in H their own sizes, in place of one, moved some onsets by over 200 K, in several functionals alike. The model also assumes that H crowds only H, that bare metal atoms crowd only each other, that a co-reactant's own O, N, halogen, Si, B, Al or Zn species crowd only each other (but for O beside a halide or oxide precursor), and that all the rest crowd each other. In DFT's layers those groups do crowd each other. The assumption stands in for a real layer's defects and for reactions on top of it, so the groups' amounts can add up to more than a real face holds. One further run has a single group. Where a layer was calculated in two cells, and its lone fragment binds more strongly in the wider one than in the narrower, that gain is left out, as is any smaller repulsion."}, "checks_against_measurements": ["This model missed our pass mark against published processes (70% of each outcome right, and temperatures within 50 K, better than guessing their median and 75% in order). So did an earlier version, whose cases guided its changes. It ran at its own doses, on flat faces, and is fitted to no case, but wasn't built blind to any. Growth counted, self-limited or not, at any temperature that the paper tried, unless one foreign solid stayed favoured. The figures are rev-vdW-DF2's. Its new cases are too few for a pass. Of 6 processes that grew the metal, it grew it in 3, but all of those are just old cases with one more dose. In 6 that grew an oxide or a nitride, it grew no metal, but nothing else either. For 7 precursors, its temperatures of decomposition were a mean 219 K from the published ones (42% of the absolute temperature; +162 K with its sign), or 120 K (23%; +40 K) if their carbon can become graphite, against 85 K for guessing their median. Many of the published ones are only upper bounds, and one is disputed. On the old cases, which are no test of the changes, it grew the metal in 19 of the 24 that did (RPBE in 4, and rev-vdW-DF2 in 2 if every adsorbate crowds every other), and wrongly in 3 of the 11 that didn't. It was off by 78 K (16%; +58 K) in 18 lowest reported temperatures of growth, against 47 K for guessing, and by 267 K (50%; +255 K) in 8 of decomposition, or 126 K (24%; +37 K) with graphite, against 86 K. Temperatures outside 50 to 650 °C count as those ends, and without graphite 9 of the 15 precursors didn't decompose below 650 °C. Most of the processes that grew the metal burn the ligands of Ru, Rh or Ir, and none confirms the model's growth from a chloride, or of a silicide or an aluminide.", "Against the tabulated enthalpies of 26 whole reactions of 12 precursors (halides, carbonyls and RuO₄), for each molecule of precursor, the mean absolute error was 1.57 eV (47% of the mean size) in rev-vdW-DF2, 1.59 (47%) in r²SCAN+rVV10, 1.94 (57%) in optB88-vdW and 1.76 (52%) in RPBE. Every one was too far uphill in every method, so the methods' spread doesn't show this error. VASP repeated three of them in all but RPBE, and was a further 0.05 to 0.36 eV uphill (2% to 13% of the error). In rev-vdW-DF2, 93 differences between them of over 0.3 eV (5.1 on average) were 15% off, and 95% had the right sign. So rev-vdW-DF2 missed our pass mark (0.5 eV and 15%). For 3 that burn two precursors' ligands, the mean absolute error was 5.53 eV (8.9% of the mean size) in rev-vdW-DF2, 4.46 (7.1%) in r²SCAN+rVV10, 5.67 (9.1%) in optB88-vdW and 4.88 (7.8%) in RPBE. So rev-vdW-DF2 missed our pass mark (the same).", "Against 15 barriers of small molecules on Ru, Rh, Ir and NiAl, derived from measurements (three are those of functionals that match molecular beams, one of them RPBE), the mean absolute error was 0.41 eV (46% of the mean size) in rev-vdW-DF2, 0.50 (55%) in r²SCAN+rVV10, 0.35 (39%) in optB88-vdW and 0.16 (18%) in RPBE. On average rev-vdW-DF2 put the 7 from the gas 0.56 eV (77%) too low, the 5 splittings on the surface 0.29 eV (31%) too low and the 3 recombinations 0.28 eV (22%) too high. In rev-vdW-DF2, 29 differences between them of over 0.2 eV (0.87 on average) were 58% off, and 86% had the right sign. So rev-vdW-DF2 missed our pass mark (0.2 eV and 25%, with differences under 50% off and 85% right in sign). RPBE met it. Trends between faces are barely tested. No measured case had a halogen, a precursor or a large ligand, or was on Mo or a silicide.", "Against 9 binding energies of H, O and small molecules on Ru, Rh and Ir, derived from measurements, the mean absolute error was 0.33 eV (29% of the mean size) in rev-vdW-DF2, 0.49 (43%) in r²SCAN+rVV10, 0.33 (29%) in optB88-vdW and 0.29 (25%) in RPBE. In rev-vdW-DF2, all of them were too strong. RPBE's error is mostly that of NH₃ and two alkanes, which it binds too weakly or not at all. In rev-vdW-DF2, 7 differences between them of over 0.2 eV (0.61 on average) were 25% off, and 100% had the right sign. So rev-vdW-DF2 missed our pass mark (0.2 eV and 25%, with differences under 50% off and 85% right in sign). Trends between faces are barely tested. No measured case had a halogen, a precursor or a large ligand, or was on Mo or a compound."], "this_network": {"fragments": 52, "steps": {"with a saddle": 77, "with no saddle on their lowest proposed path": 2, "with an estimated top": 3}, "layers": 12}, "how_steps_are_given": "Each functional's list is the reaction energy and the barrier (electronic, in eV), and log10 of the rate constant per second at 200, 300 and 400 °C. All are for the bare face, and count from reactants that lie apart, so crowding changes them. A rate is the constant times each reactant's coverage, and a landing's is for one site at its dose's pressure. The bonds and the prefactor are rev-vdW-DF2's, and the prefactor goes with the electronic barrier at 300 °C. The lists of fastest steps rank only scissions, chosen transfers and desorption, and not additions or most other reverse steps, which may be faster.", "cycle": {"simulation": "rev-vdW-DF2's at 325 °C", "outcome": "self-limited growth", "its last cycle's balance for each Ir atom, to two figures, without traces but with side reactions, which an endless supply of gas can make huge": "Ir(C2H4)2(acac)(g) + 10 H2O(g) → Ir(s) + 0.12 Hacac(g) + 0.91 C2H4(g) + 5.2 CO2(g) + 0.047 C2H2(g) + 1.2 CO(g) + 15 H2(g)", "route": "One closed route along that cycle's net flows, for one unit of Ir. Others run beside it, so its net reaction needn't be the balance.", "net": {"reaction": "Ir(C2H4)2(acac)(g) + 16 H2O(g) → Ir(s) + 9 CO2(g) + 47/2 H2(g)", "electronic energy, and free energy at 200, 300 and 400 °C with each gas at 1 bar, in eV": {"rev-vdW-DF2": [7.33, -4.93, -6.6, -8.34], "r²SCAN+rVV10": [9.29, -2.96, -4.64, -6.38], "optB88-vdW": [6.6, -5.66, -7.33, -9.07], "RPBE": [6.5, -5.76, -7.44, -9.18]}, "agreement": "The functionals agree on the sign at 300 °C, where they differ by up to 2.80 eV, or 43% of its mean size.", "by_other_methods": {"about": "Enthalpy at 298 K, partly from measurement. The gases and the solid's free atoms are in each method, in Gaussians, with rev-vdW-DF2's vibrations. The atoms condense by their elements' measured enthalpies of sublimation (CRC Handbook, 2000), and a compound forms from its elements in rev-vdW-DF2. It has no spin–orbit coupling, whose lowering of a heavy atom would put deposition further downhill. No rate or simulation uses it. Against the tabulated enthalpies of 12 reductions of gaseous halides and oxides by H₂, the mean absolute error was 0.46 eV (20% of the mean size) in ωB97M-V, 0.55 (23%) in ωB97M(2) and 0.35 (15%) in CCSD(T). So ωB97M-V missed our pass mark (0.5 eV and 15%). On the 26 reactions by which the slabs' methods were checked, the mean absolute error was 0.72 eV (21% of the mean size) in ωB97M-V, 0.85 (25%) in ωB97M(2) and 0.32 (9.4%) in CCSD(T). On the 3 that burn ligands, the mean absolute error was 1.68 eV (2.7% of the mean size) in ωB97M-V, 1.68 (2.7%) in ωB97M(2) and 0.32 (2.1%) in CCSD(T) (on the 1 that gave a value). No scored case had Rh or Ir.", "enthalpy_at_25_°C_eV": {"CCSD(T)": 6.55, "ωB97M-V": 6.45, "ωB97M(2)": 6.4}}}, "doses": [{"dose": "Ir(C2H4)2(acac)", "sum": "Ir(C2H4)2(acac)(g) + 2 O* → Ir(s) + 2 CO2(g) + 9/2 H2(g) + 6 CH* + C*", "steps": [{"step": "Ir(C2H4)2(acac)(g) → Ir(C2H4)2(acac)*", "rev-vdW-DF2": [-2.49, 0.0, 3.6, 3.6, 3.6], "r²SCAN+rVV10": [-3.06, 0.0, 3.6, 3.6, 3.6], "optB88-vdW": [-2.48, 0.0, 3.6, 3.6, 3.6], "RPBE": [0.33, 0.33, -7.3, -6.5, -6.0]}, {"step": "Ir(C2H4)2(acac)* → Ir(CH3C(O)CC(CH3)O)(C2H4)2* + H*", "rev-vdW-DF2": [-0.61, 0.67, 8.8, 9.7, 10.4], "r²SCAN+rVV10": [-0.7, 0.67, 8.8, 9.7, 10.4], "optB88-vdW": [-0.52, 0.78, 7.6, 8.8, 9.6], "RPBE": [-0.67, 0.61, 9.4, 10.3, 10.9], "bonds_at_the_saddle": "C–H 1.59 Å", "log10_prefactor": 15.6}, {"step": "Ir(CH3C(O)CC(CH3)O)(C2H4)2* → Ir(C2H4)2* + CH3C(O)CC(CH3)O*", "note": "Its lowest proposed path had no saddle. Any further barrier is the height of a pose on that path over the lowest one.", "rev-vdW-DF2": [-0.29, 0.11, 11.4, 11.6, 11.8], "r²SCAN+rVV10": [-0.39, 0.14, 11.2, 11.4, 11.6], "optB88-vdW": [-0.26, 0.06, 11.9, 12.0, 12.1], "RPBE": [-0.54, 0.1, 11.6, 11.7, 11.9], "log10_prefactor": 12.6}, {"step": "CH3C(O)CC(CH3)O* → CH3C(C)O* + CH3CO*", "rev-vdW-DF2": [-0.19, 0.73, 5.0, 6.3, 7.1], "r²SCAN+rVV10": [-0.17, 0.74, 4.9, 6.2, 7.1], "optB88-vdW": [-0.17, 0.83, 4.0, 5.4, 6.4], "RPBE": [-0.48, 0.88, 3.5, 5.0, 6.0], "bonds_at_the_saddle": "C–C 1.90 Å", "log10_prefactor": 12.7}, {"step": "Ir(C2H4)2* → Ir(C2H4)* + C2H4*", "rev-vdW-DF2": [-0.24, 0.26, 10.0, 10.4, 10.7], "r²SCAN+rVV10": [-0.21, 0.28, 9.7, 10.2, 10.5], "optB88-vdW": [-0.24, 0.27, 9.8, 10.3, 10.6], "RPBE": [-0.31, 0.32, 9.4, 9.9, 10.2], "bonds_at_the_saddle": "Ir–C 2.86 Å", "log10_prefactor": 12.7}, {"step": "CH3C(C)O* → CH3CO* + C*", "rev-vdW-DF2": [-0.16, 0.63, 5.1, 6.3, 7.0], "r²SCAN+rVV10": [-0.36, 0.52, 6.3, 7.2, 7.8], "optB88-vdW": [-0.11, 0.71, 4.3, 5.6, 6.5], "RPBE": [0.12, 0.95, 1.7, 3.4, 4.6], "bonds_at_the_saddle": "C–C 1.96 Å", "log10_prefactor": 11.8}, {"step": "Ir(C2H4)* → Ir* + C2H4*", "rev-vdW-DF2": [0.68, 1.09, 0.6, 2.5, 3.9], "r²SCAN+rVV10": [0.74, 1.11, 0.4, 2.4, 3.8], "optB88-vdW": [0.67, 1.12, 0.3, 2.3, 3.7], "RPBE": [1.04, 1.48, -3.6, -0.9, 1.0], "bonds_at_the_saddle": "Ir–C 2.36 Å", "log10_prefactor": 12.1}, {"step": "CH3CO* → CH2CO* + H*", "times": "2", "rev-vdW-DF2": [0.23, 0.95, 3.2, 4.7, 5.8], "r²SCAN+rVV10": [0.11, 0.88, 3.9, 5.4, 6.4], "optB88-vdW": [0.33, 1.08, 1.8, 3.5, 4.8], "RPBE": [0.49, 1.19, 0.6, 2.6, 4.0], "bonds_at_the_saddle": "C–H 1.48 Å", "log10_prefactor": 13.1}, {"step": "CH2CO* → CHCO* + H*", "times": "2", "rev-vdW-DF2": [-0.23, 0.38, 10.8, 11.3, 11.7], "r²SCAN+rVV10": [-0.17, 0.45, 10.1, 10.7, 11.2], "optB88-vdW": [-0.22, 0.42, 10.3, 10.9, 11.4], "RPBE": [-0.35, 0.26, 12.1, 12.4, 12.6], "bonds_at_the_saddle": "C–H 1.43 Å", "log10_prefactor": 14.7}, {"step": "C2H4* → CH2CH* + H*", "times": "2", "rev-vdW-DF2": [-0.17, 0.28, 10.9, 11.2, 11.4], "r²SCAN+rVV10": [-0.25, 0.2, 11.7, 11.8, 12.0], "optB88-vdW": [-0.08, 0.4, 9.6, 10.1, 10.5], "RPBE": [-0.06, 0.39, 9.7, 10.2, 10.6], "bonds_at_the_saddle": "C–H 1.48 Å", "log10_prefactor": 13.6}, {"step": "CHCO* → CO* + CH*", "times": "2", "rev-vdW-DF2": [-1.31, 0.41, 9.4, 10.1, 10.6], "r²SCAN+rVV10": [-1.49, 0.37, 9.9, 10.5, 10.9], "optB88-vdW": [-1.3, 0.44, 9.2, 9.9, 10.4], "RPBE": [-1.37, 0.39, 9.6, 10.3, 10.8], "bonds_at_the_saddle": "C–C 1.66 Å", "log10_prefactor": 13.7}, {"step": "CH2CH* → C2H2* + H*", "times": "2", "rev-vdW-DF2": [-0.35, 0.32, 10.6, 11.1, 11.4], "r²SCAN+rVV10": [-0.48, 0.21, 11.8, 12.0, 12.2], "optB88-vdW": [-0.29, 0.42, 9.5, 10.2, 10.6], "RPBE": [-0.29, 0.38, 10.0, 10.5, 10.9], "bonds_at_the_saddle": "C–H 1.37 Å", "log10_prefactor": 13.8}, {"step": "C2H2* → 2 CH*", "times": "2", "rev-vdW-DF2": [-0.63, 0.63, 6.7, 7.7, 8.5], "r²SCAN+rVV10": [-0.71, 0.61, 6.9, 7.9, 8.7], "optB88-vdW": [-0.56, 0.67, 6.2, 7.4, 8.2], "RPBE": [-0.58, 0.66, 6.4, 7.5, 8.3], "bonds_at_the_saddle": "C–C 2.33 Å", "log10_prefactor": 13.3}, {"step": "CO* + O* → CO2*", "times": "2", "rev-vdW-DF2": [0.8, 1.28, -0.9, 1.5, 3.2], "r²SCAN+rVV10": [0.99, 1.42, -2.3, 0.4, 2.2], "optB88-vdW": [0.75, 1.3, -1.0, 1.4, 3.0], "RPBE": [0.36, 1.35, -1.5, 1.0, 2.7], "bonds_at_the_saddle": "O–C 1.76 Å", "log10_prefactor": 12.8}, {"step": "CO2* → CO2(g)", "times": "2", "rev-vdW-DF2": [0.17, 0.17, 12.3, 12.5, 12.6], "r²SCAN+rVV10": [0.26, 0.26, 11.4, 11.7, 11.9], "optB88-vdW": [0.22, 0.22, 11.8, 12.0, 12.2], "RPBE": [-0.1, 0.0, 13.0, 13.1, 13.1], "log10_prefactor": 14.0}, {"step": "2 H* → H2*", "times": "9/2", "rev-vdW-DF2": [0.96, 1.01, 4.0, 6.0, 7.3], "r²SCAN+rVV10": [1.18, 1.19, 2.2, 4.4, 6.0], "optB88-vdW": [0.88, 0.95, 4.7, 6.5, 7.8], "RPBE": [0.77, 0.93, 4.9, 6.7, 7.9], "bonds_at_the_saddle": "H–H 0.76 Å", "log10_prefactor": 14.9}, {"step": "H2* → H2(g)", "times": "9/2", "rev-vdW-DF2": [0.05, 0.05, 11.1, 11.0, 11.0], "r²SCAN+rVV10": [0.06, 0.06, 11.0, 10.9, 10.9], "optB88-vdW": [0.06, 0.06, 11.0, 10.9, 10.9], "RPBE": [-0.02, 0.0, 11.8, 11.6, 11.5], "log10_prefactor": 11.4}, {"step": "Ir* → Ir(s)", "reaction_energy_eV": {"rev-vdW-DF2": -1.83, "r²SCAN+rVV10": -1.93, "optB88-vdW": -1.73, "RPBE": -1.72}}]}, {"dose": "H2O", "sum": "16 H2O(g) + 6 CH* + C* → 7 CO2(g) + 19 H2(g) + 2 O*", "steps": [{"step": "H2O(g) → H2O*", "times": "16", "rev-vdW-DF2": [-0.53, 0.0, 5.3, 5.2, 5.2], "r²SCAN+rVV10": [-0.7, 0.0, 5.3, 5.2, 5.2], "optB88-vdW": [-0.52, 0.0, 5.3, 5.2, 5.2], "RPBE": [-0.08, 0.0, 3.5, 3.5, 3.6]}, {"step": "H2O* → OH* + H*", "times": "16", "rev-vdW-DF2": [0.23, 0.79, 5.2, 6.3, 7.1], "r²SCAN+rVV10": [0.18, 0.86, 4.5, 5.7, 6.6], "optB88-vdW": [0.23, 0.81, 5.0, 6.2, 7.0], "RPBE": [0.38, 0.87, 4.4, 5.7, 6.6], "bonds_at_the_saddle": "O–H 1.48 Å", "log10_prefactor": 13.3}, {"step": "CH* + OH* → CHOH*", "times": "6", "rev-vdW-DF2": [0.32, 0.92, 3.3, 5.1, 6.3], "r²SCAN+rVV10": [0.46, 1.02, 2.3, 4.2, 5.5], "optB88-vdW": [0.25, 0.87, 3.8, 5.5, 6.6], "RPBE": [0.06, 0.84, 4.1, 5.7, 6.8], "bonds_at_the_saddle": "C–O 2.06 Å", "log10_prefactor": 13.1}, {"step": "CHOH* → HCO* + H*", "times": "6", "rev-vdW-DF2": [-0.3, 0.39, 10.2, 10.6, 11.0], "r²SCAN+rVV10": [-0.4, 0.44, 9.7, 10.2, 10.6], "optB88-vdW": [-0.29, 0.4, 10.1, 10.6, 10.9], "RPBE": [-0.14, 0.45, 9.6, 10.1, 10.5], "bonds_at_the_saddle": "O–H 1.40 Å", "log10_prefactor": 14.1}, {"step": "HCO* → CO* + H*", "times": "6", "rev-vdW-DF2": [-1.07, 0.51, 8.8, 9.6, 10.2], "r²SCAN+rVV10": [-1.16, 0.61, 7.7, 8.8, 9.5], "optB88-vdW": [-1.07, 0.5, 8.9, 9.7, 10.3], "RPBE": [-1.24, 0.36, 10.4, 10.9, 11.3], "bonds_at_the_saddle": "C–H 1.18 Å", "log10_prefactor": 14.1}, {"step": "OH* + C* → COH*", "rev-vdW-DF2": [-0.81, 0.9, 3.6, 5.3, 6.5], "r²SCAN+rVV10": [-0.68, 1.03, 2.3, 4.2, 5.5], "optB88-vdW": [-0.81, 0.89, 3.7, 5.4, 6.6], "RPBE": [-1.01, 0.8, 4.7, 6.2, 7.2], "bonds_at_the_saddle": "C–O 2.12 Å", "log10_prefactor": 13.2}, {"step": "COH* → CO* + H*", "rev-vdW-DF2": [-0.7, 1.08, 2.9, 4.6, 5.8], "r²SCAN+rVV10": [-0.79, 1.15, 2.1, 4.0, 5.3], "optB88-vdW": [-0.8, 1.11, 2.5, 4.3, 5.6], "RPBE": [-0.86, 1.13, 2.3, 4.1, 5.4], "bonds_at_the_saddle": "O–H 1.33 Å", "log10_prefactor": 14.1}, {"step": "OH* → H* + O*", "times": "9", "rev-vdW-DF2": [-0.26, 0.92, 4.7, 6.2, 7.2], "r²SCAN+rVV10": [-0.29, 1.03, 3.5, 5.2, 6.4], "optB88-vdW": [-0.25, 0.96, 4.4, 5.9, 7.0], "RPBE": [-0.2, 0.97, 4.2, 5.8, 6.8], "bonds_at_the_saddle": "O–H 1.43 Å", "log10_prefactor": 14.3}, {"step": "CO* + O* → CO2*", "times": "7", "values": "as above"}, {"step": "CO2* → CO2(g)", "times": "7", "values": "as above"}, {"step": "2 H* → H2*", "times": "19", "values": "as above"}, {"step": "H2* → H2(g)", "times": "19", "values": "as above"}]}]}, "competing_reactions": {"fastest_steps_of_each_reactant_and_ligand": {"Ir(C2H4)2(acac)*": [{"step": "Ir(C2H4)2(acac)* + H* → Ir(C2H4)2* + Hacac*", "note": "Its top isn't a converged saddle, but is held where a learned potential's was.", "rev-vdW-DF2": [-0.41, 0.37, 10.7, 11.3, 11.7], "r²SCAN+rVV10": [-0.48, 0.55, 8.8, 9.7, 10.4], "optB88-vdW": [-0.3, 0.38, 10.6, 11.2, 11.6], "RPBE": [-0.61, 0.12, 13.0, 13.1, 13.1], "log10_prefactor": 14.6}, {"step": "Ir(C2H4)2(acac)* → Ir(CH3C(O)CC(CH3)O)(C2H4)2* + H*", "values": "as above"}, {"step": "Ir(C2H4)2(acac)* → Ir(C2H4)2* + acac*", "note": "Its top is the highest of several saddles.", "rev-vdW-DF2": [-0.51, 0.44, 8.9, 9.6, 10.2], "r²SCAN+rVV10": [-0.61, 0.47, 8.6, 9.4, 10.0], "optB88-vdW": [-0.42, 0.46, 8.7, 9.5, 10.1], "RPBE": [-0.75, 0.32, 10.2, 10.7, 11.1], "bonds_at_the_saddle": "Ir–O 2.61 Å", "log10_prefactor": 13.5}, {"step": "Ir(C2H4)2(acac)* → Ir(C2H4)2(acac)(g)", "rev-vdW-DF2": [2.49, 2.49, -6.1, -1.5, 1.6], "r²SCAN+rVV10": [3.06, 3.06, -12.2, -6.6, -2.6], "optB88-vdW": [2.48, 2.48, -6.0, -1.5, 1.7], "RPBE": [-0.33, 0.0, 13.0, 13.1, 13.1], "log10_prefactor": 20.3}], "H2O*": [{"step": "H2O* → H2O(g)", "rev-vdW-DF2": [0.53, 0.53, 10.0, 10.8, 11.3], "r²SCAN+rVV10": [0.7, 0.7, 8.2, 9.3, 10.1], "optB88-vdW": [0.52, 0.52, 10.1, 10.9, 11.4], "RPBE": [0.08, 0.08, 13.0, 13.1, 13.1], "log10_prefactor": 15.5}, {"step": "acac* + H2O* → Hacac* + OH*", "rev-vdW-DF2": [0.34, 0.34, 8.0, 8.7, 9.2], "r²SCAN+rVV10": [0.3, 0.3, 8.5, 9.1, 9.5], "optB88-vdW": [0.35, 0.35, 7.9, 8.6, 9.1], "RPBE": [0.52, 0.52, 6.1, 7.1, 7.8], "bonds_at_the_saddle": "O–H 1.35 Å, O–H 1.13 Å", "log10_prefactor": 11.7}, {"step": "H2O* + O* → 2 OH*", "rev-vdW-DF2": [0.49, 0.49, 6.8, 7.7, 8.4], "r²SCAN+rVV10": [0.47, 0.47, 7.0, 7.9, 8.5], "optB88-vdW": [0.48, 0.48, 6.8, 7.8, 8.4], "RPBE": [0.58, 0.58, 5.8, 6.9, 7.7], "bonds_at_the_saddle": "O–H 1.23 Å, H–O 1.20 Å", "log10_prefactor": 12.0}], "C2H4*": [{"step": "C2H4* → CH2CH* + H*", "values": "as above"}, {"step": "C2H4* → C2H4(g)", "rev-vdW-DF2": [1.39, 1.39, 2.7, 5.1, 6.8], "r²SCAN+rVV10": [1.6, 1.6, 0.4, 3.2, 5.2], "optB88-vdW": [1.35, 1.35, 3.1, 5.5, 7.1], "RPBE": [0.61, 0.61, 11.0, 12.0, 12.7], "log10_prefactor": 17.3}, {"step": "C2H4* → 2 CH2*", "rev-vdW-DF2": [0.34, 1.45, -1.7, 0.9, 2.8], "r²SCAN+rVV10": [0.27, 1.45, -1.7, 0.9, 2.8], "optB88-vdW": [0.41, 1.52, -2.4, 0.4, 2.3], "RPBE": [0.42, 1.54, -2.6, 0.2, 2.1], "bonds_at_the_saddle": "C–C 2.07 Å", "log10_prefactor": 13.7}], "acac*": [{"step": "acac* → CH3C(O)CC(CH3)O* + H*", "rev-vdW-DF2": [-0.39, 0.5, 9.4, 10.2, 10.7], "r²SCAN+rVV10": [-0.48, 0.52, 9.2, 10.0, 10.5], "optB88-vdW": [-0.36, 0.51, 9.2, 10.0, 10.6], "RPBE": [-0.46, 0.32, 11.2, 11.7, 12.0], "bonds_at_the_saddle": "C–H 1.48 Å", "log10_prefactor": 14.5}, {"step": "acac* → CH3C(CH)O* + CH3CO*", "rev-vdW-DF2": [-0.71, 0.39, 9.1, 9.8, 10.3], "r²SCAN+rVV10": [-0.8, 0.41, 9.0, 9.7, 10.2], "optB88-vdW": [-0.7, 0.37, 9.3, 10.0, 10.4], "RPBE": [-0.94, 0.36, 9.5, 10.1, 10.6], "bonds_at_the_saddle": "C–C 2.10 Å", "log10_prefactor": 13.2}, {"step": "acac* + H2O* → Hacac* + OH*", "values": "as above"}]}, "the_precursor_alone": {"about": "One dose and purge of the precursor on the clean face at 400 °C, in rev-vdW-DF2's simulation.", "gases_given_off_less_taken_up_per_nm2": {"H2(g)": 7.9, "CO(g)": 3.4, "Ir(C2H4)2(acac)(g)": -1.8, "C2H4(g)": 1.7, "C2H2(g)": 1.2, "Hacac(g)": 0.11, "CH2CO(g)": 0.0063}, "left_on_each_nm2": {"C*": 3.2, "CH*": 1.2, "C2*": 0.9, "CHC*": 0.27}, "one_of_its_routes": "Ir(C2H4)2(acac)(g) → Ir(s) + 2 C2H4(g) + 2 CO(g) + 5/2 H2(g) + 2 CH* + C*", "steps": [{"step": "Ir(C2H4)2(acac)(g) → Ir(C2H4)2(acac)*", "values": "as above"}, {"step": "Ir(C2H4)2(acac)* → Ir(CH3C(O)CC(CH3)O)(C2H4)2* + H*", "values": "as above"}, {"step": "Ir(CH3C(O)CC(CH3)O)(C2H4)2* → Ir(C2H4)2* + CH3C(O)CC(CH3)O*", "values": "as above"}, {"step": "CH3C(O)CC(CH3)O* → CH3C(C)O* + CH3CO*", "values": "as above"}, {"step": "Ir(C2H4)2* → Ir(C2H4)* + C2H4*", "values": "as above"}, {"step": "CH3C(C)O* → CH3CO* + C*", "values": "as above"}, {"step": "Ir(C2H4)* → Ir* + C2H4*", "values": "as above"}, {"step": "CH3CO* → CH2CO* + H*", "times": "2", "values": "as above"}, {"step": "CH2CO* → CHCO* + H*", "times": "2", "values": "as above"}, {"step": "CHCO* → CO* + CH*", "times": "2", "values": "as above"}, {"step": "C2H4* → C2H4(g)", "times": "2", "values": "as above"}, {"step": "CO* → CO(g)", "times": "2", "rev-vdW-DF2": [2.18, 2.18, -6.5, -2.7, 0.0], "r²SCAN+rVV10": [2.43, 2.43, -9.2, -4.8, -1.8], "optB88-vdW": [2.13, 2.13, -6.0, -2.3, 0.4], "RPBE": [1.8, 1.8, -2.5, 0.7, 2.9], "log10_prefactor": 16.5}, {"step": "2 H* → H2*", "times": "5/2", "values": "as above"}, {"step": "H2* → H2(g)", "times": "5/2", "values": "as above"}, {"step": "Ir* → Ir(s)", "values": "as above"}]}, "by_thermodynamics": {"about": "Each reactant's most favourable overall reaction by itself or with the film, whatever its rate, among the calculated solids and this network's gases, by rev-vdW-DF2's free energy at 300 °C.", "Ir(C2H4)2(acac)": {"reaction": "Ir(C2H4)2(acac)(g) → Ir(s) + 17/4 C(s) + CO2(g) + 15/4 CH4(g)", "electronic energy, and free energy at 200, 300 and 400 °C with each gas at 1 bar, in eV": {"rev-vdW-DF2": [-4.35, -6.82, -7.28, -7.73], "r²SCAN+rVV10": [-4.37, -6.84, -7.31, -7.76], "optB88-vdW": [-4.28, -6.75, -7.21, -7.66], "RPBE": [-4.21, -6.68, -7.14, -7.59]}, "agreement": "The functionals agree on the sign at 300 °C, where they differ by up to 0.17 eV, or 2% of its mean size."}, "H2O": "none"}, "decomposition_in_the_gas": {"method": "Single points in Gaussian bases in our DFT code, on PBE0-D3(BJ) structures, for the single steps that a search with the learned potential OrbMol-v2 found likeliest. Saddles have transition-state theory's rates, and bonds that break without one a ceiling, from rejoining at every collision. The rates are for 10 Pa of the vapour in 100 Pa of N2, and are forward ones alone, so less is lost where the products rejoin. Surfaces, chains and routes of several steps aren't counted, and can be far faster. Against 5 measured rates of silanes' and aluminium alkyls' eliminations at high pressure, the rates were off by a mean factor of 18.1 in ωB97M-V, 19.8 in PBE0-D3(BJ) and 86.0 in r²SCAN-D4. As free-energy barriers, in ωB97M-V, 8 differences between them of over 0.2 eV (0.68 on average) were 29% off, and 100% had the right sign. So ωB97M-V missed our pass mark (tenfold, with differences under 50% off and 85% right in sign). No transition metal's rate was checked, nor the slowing at low pressure. These rates aren't in the simulation.", "Ir(C2H4)2(acac)": {"no_result": "It isn't given here."}, "H2O": {"fastest_at_400_°C": "H2O → OH + H", "log10 of a ceiling on the calculated channels' forward rate per second at 200, 300 and 400 °C": {"ωB97M-V": [-45.4, -36.0, -29.4], "PBE0-D3(BJ)": [-44.1, -35.0, -28.5], "r²SCAN-D4": [-44.1, -34.9, -28.5], "ωB97M(2)": [-45.7, -36.3, -29.6], "CCSD(T)": [-45.7, -36.3, -29.6]}}}}, "simulated_growth": {"about": "Simulated every 25 °C. Growth is the metal's atoms a nm² in the last cycle, and counts from 0.15. It's unlimited, as in chemical vapour deposition, if it's over 30 or if a dose of the precursor by itself still deposits over a quarter as much after 200 to 1,900 s of it, on the shared steps, which lack any traps or routes that this cycle's add. That deposit may then still be changing, by tenfold or more. What one reactant deposits otherwise is named at about that share, and etching is a net loss of the metal. Such rates assume an endless supply of gas. Self-limited growth needn't be saturated, since the cycle may clear the residues that stop a reactant by itself. A window is where growth is self-limited, the metal's share of the deposit is within 9 at.% of the film's, the precursor doesn't go on depositing with its residues, and no foreign solid is named. One is named only if it's favoured at the end of every dose (in unlimited growth, of the precursor's), among the elements and the incomplete set of compounds, nearly all binary, that were calculated. The face also has to hold over one atom a nm² of each of its foreign elements, even if only in whole ligands, so a solid may be favoured within a window too. Of several, the one that gains most for each of its atoms is named, though another may be more stable. Wherever growth passed those tests as self-limited, up to five cycles were also run with the precursor's dose 100 times as long, and likewise with that of any co-reactant with Al or Zn. The precursor's part of a deposit is its metal, and that co-reactant's is all the rest. Unless that part was then under 4.5 atoms a nm², or under 7.5 times the usual growth, whole runs followed with the dose 10 and 100 times as long, and one that swings gives its mean. A rise from one length to the next is steep if each usual dose's length adds over 0.15 atoms a nm², and over a quarter of the usual growth. Growth doesn't count as self-limited where that part passes 45 atoms a nm² (80 for the precursor on a metal, with a co-reactant of Si or B, or with one of Al or Zn where the precursor alone deposits under 0.15) with or after a steep rise, even if it then levels off. Where the hundredfold dose gave under 45, but over 13.5 and over 22.5 times the usual growth, a dose 1,000 times as long was run too, which counts only if its own rise is steep. All those runs start from the clean face, which a longer dose can poison sooner, so a rise can be missed. The amounts are given up to 400 °C, and not for the further runs. All four functionals put every checked deposition from a halide, a carbonyl or RuO4 too far uphill, by about half of its enthalpy's mean size, so a lack of growth, or etching, may be false even where they agree.", "doubt": "The precursor's carbon has no sink in the model's main runs, so any that stays shuts the face, and limits the growth by assumption. A lack of deposition by the precursor alone, or a window's upper end, is therefore no sign that it's stable. In the other limit, if its carbon can also become graphite with no barrier, which may be too easy, the precursor alone first goes on depositing at 150 °C in rev-vdW-DF2. Only bare C atoms and chains become graphite, so any other fragments can jam the face, and delay that by over 100 K. Whether rev-vdW-DF2 has a window rests on which adsorbates are assumed to crowd each other.", "rev-vdW-DF2": {"outcomes": {"50 to 125 °C": "no growth of Ir, with solid C favoured", "150 to 200 °C": "self-limited growth, with solid C favoured", "225 to 650 °C": "self-limited growth"}, "°C": [100, 150, 200, 250, 300, 350, 400], "Ir in a cycle": [0.019, 0.34, 1.7, 2.0, 2.1, 2.2, 2.3], "Ir from the precursor alone, with no sink for its carbon": [0.024, 0, 0, 0, 0.037, 0.18, 0.4], "Ir from the precursor alone, if its residues can form solids, and its carbon graphite, with no barrier": [0.028, 0.17, 2.0, 25, 220, 1400, 6400], "atoms a nm² in a cycle with longer doses of Ir(C2H4)2(acac)": {"375 °C": {"times as long": [1, 10, 100], "Ir": [2.2, 4.1, 22]}, "400 °C": {"times as long": [1, 10, 100], "Ir": [2.3, 5.2, 34]}}, "C left in broken ligands by its first dose": [9.4, 9.5, 10, 11, 9.8, 8.1, 6.7], "at_125_°C_where_the_cycles_give_no_growth": {"left_on_each_nm2": {"CH*": 4.6, "O*": 3.8, "CH3C(C)O*": 1.5, "CH3C*": 1.3}, "most_limiting_step": "CH* + OH* → CHOH*, in the dose and purge of H2O. Its barrier on the bare face is 0.92 eV. Made ten times faster both ways, it raises the growth a few cycles later from 0.085 to 0.34, the most of 28 tried that pile up no residue. Over the last 20 of 200 more cycles the mean growth is 0.37 with that haste, and 0.085 without."}}, "r²SCAN+rVV10": {"outcomes": {"50 to 125 °C": "no growth of Ir, with solid C favoured", "150 to 200 °C": "self-limited growth, with solid C favoured", "225 to 400 °C": "self-limited growth"}, "°C": [100, 150, 200, 250, 300, 350, 400], "Ir in a cycle": [0.011, 0.23, 1.3, 1.6, 1.6, 1.8, 2.2], "Ir from the precursor alone, with no sink for its carbon": [0.016, 0, 0, 0, 0.021, 0.11, 0.4], "Ir from the precursor alone, if its residues can form solids, and its carbon graphite, with no barrier": [0.017, 0.031, 0.45, 4.9, 44, 300, 1600], "atoms a nm² in a cycle with longer doses of Ir(C2H4)2(acac)": {"375 °C": {"times as long": [1, 10, 100], "Ir": [1.9, 3.4, 17]}, "400 °C": {"times as long": [1, 10, 100], "Ir": [2.2, 4.8, 31]}}, "C left in broken ligands by its first dose": [11, 11, 11, 9.8, 10, 9.6, 8.7], "at_125_°C_where_the_cycles_give_no_growth": {"left_on_each_nm2": {"CH3C*": 4.3, "O*": 4.2, "CH*": 3.4, "H*": 1.3}}}, "optB88-vdW": {"outcomes": {"50 to 125 °C": "no growth of Ir, with solid C favoured", "150 to 200 °C": "self-limited growth, with solid C favoured", "225 to 350 °C": "self-limited growth", "375 to 650 °C": "unlimited growth, with solid C favoured"}, "°C": [100, 150, 200, 250, 300, 350, 400], "Ir in a cycle": [0.035, 0.69, 2.9, 2.9, 3.1, 3.5, 4.5], "Ir from the precursor alone, with no sink for its carbon": [0.018, 0, 0, 0.006, 0.094, 0.7, 2.2], "Ir from the precursor alone, if its residues can form solids, and its carbon graphite, with no barrier": [0.018, 0.24, 2.7, 32, 280, 1700, 7500], "atoms a nm² in a cycle with longer doses of Ir(C2H4)2(acac)": {"350 °C": {"times as long": [1, 10, 100], "Ir": [3.5, 6.4, 35]}}, "still_changing_in_the_last_cycle": "100 °C", "earlier_cycles_that_did_grow_where_the_last_doesn't,_if_ten_or_more": {"125 °C": 32}, "C left in broken ligands by its first dose": [9.1, 9.1, 13, 14, 14, 10, 5.5], "at_125_°C_where_the_cycles_give_no_growth": {"left_on_each_nm2": {"O*": 3.8, "CH3C(C)O*": 3.4, "CH*": 1.2, "CO*": 0.85}, "most_limiting_step": "CH* + OH* → CHOH*, in the dose and purge of H2O. Its barrier on the bare face is 0.87 eV. Made ten times faster both ways, it raises the growth a few cycles later from 0.14 to 0.23, the most of 28 tried that pile up no residue. Over the last 20 of 200 more cycles the mean growth is 0.36 with that haste, and 0.14 without."}}, "RPBE": {"outcomes": {"50 to 650 °C": "no growth of Ir"}, "°C": [100, 150, 200, 250, 300, 350, 400], "Ir in a cycle": [0, 0, 0, 0, 0, 0, 0], "Ir from the precursor alone, with no sink for its carbon": [0, 0, 0, 0, 0, 0, 0], "Ir from the precursor alone, if its residues can form solids, and its carbon graphite, with no barrier": [0, 0, 0, 0, 0, 0, 0], "C left in broken ligands by its first dose": [0, 0, 0, 0, 0, 0, 0], "at_400_°C_where_the_cycles_give_no_growth": {"left_on_each_nm2": {"O*": 3.9}, "most_limiting_step": "Ir(C2H4)2(acac)* → Ir(C2H4)2* + acac*, in the dose and purge of Ir(C2H4)2(acac). Its barrier on the bare face is 0.32 eV. Made ten times faster both ways, it raises the growth a few cycles later from 4.4e-07 to 2.7e-06, the most of 5 tried that pile up no residue. Over the last 20 of 200 more cycles the mean growth is 2.7e-06 with that haste, and 4.4e-07 without."}}, "rev-vdW-DF2, if every adsorbate crowds every other": {"50 to 300 °C": "no growth of Ir, with solid C favoured", "325 to 650 °C": "unlimited growth, with solid C favoured"}}, "one_simulated_cycle": {"about": "Cycle 3 of rev-vdW-DF2's simulation at 325 °C, on each nm². Only the largest amounts are given.", "doses": [{"dose": "Ir(C2H4)2(acac)", "gases_given_off_less_taken_up": {"H2(g)": 5.8, "CO2(g)": 3.3, "Ir(C2H4)2(acac)(g)": -2.1, "CO(g)": 2.0, "C2H4(g)": 1.9, "H2O(g)": 1.6, "Hacac(g)": 0.26}, "left_after_its_purge": {"CH*": 5.8, "C*": 0.76, "CHC*": 0.43, "CH2C*": 0.21, "CH3C(C)O*": 0.12, "C2*": 0.11}}, {"dose": "H2O", "gases_given_off_less_taken_up": {"H2(g)": 26, "H2O(g)": -23, "CO2(g)": 7.8, "CO(g)": 0.67}, "left_after_its_purge": {"O*": 6.7}}]}, "simulated_window_up_to_400_°C": {"rev-vdW-DF2": "225 to 400 °C", "r²SCAN+rVV10": "225 to 400 °C", "optB88-vdW": "225 to 350 °C", "RPBE": "none", "agreement": "The functionals disagree on whether there is one.", "rev-vdW-DF2, if every adsorbate crowds every other": "none", "what the precursor's own deposition leaves of each window if its carbon can also become graphite with no barrier": {"rev-vdW-DF2": "none", "r²SCAN+rVV10": "none", "optB88-vdW": "none"}, "caveat": "Within rev-vdW-DF2's window, a long dose of the precursor by itself favours solid C. It might go on decomposing on that solid, which the model can't show, so a real window may end far lower.", "solids_within_a_cycle": "At 325 °C rev-vdW-DF2 favours solid C after Ir(C2H4)2(acac), by 1.07 eV an atom. The model keeps such atoms on top, for another dose to remove, so a real film may be less pure, or that solid.", "self-limited growth, without the window's other conditions": {"rev-vdW-DF2": "150 to 400 °C", "r²SCAN+rVV10": "150 to 400 °C", "optB88-vdW": "150 to 350 °C", "RPBE": "none"}}}